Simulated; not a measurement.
{"formula": "CaRhRuO6", "space_group": "P-31c", "property": "altermagnetism and spin splitting", "method": {"name": "r²SCAN", "program": "dft", "known_error": "Its classing of a given order agreed with a second analysis for all 137 antiferromagnets in our tests, so it is as sure as the calculated order and structure."}, "notes": ["These values belong to the calculated collinear order, which may well not be the real one, and another order would have others.", "The remaining notes are on the crystal's structure and ground state.", "The ground state leaves out spin–orbit coupling, which is strong on Rh and Ru, and can change or remove the moments, and with them the order and any gap.", "r²SCAN can choose the wrong magnetic order, or give one to a crystal that really has none."], "caution": "The crystal's structure or ground state is in some doubt; see the notes after the results.", "values": {"is_altermagnet": false, "largest_spin_moment_within_a_sphere_μB": 1.18}, "structure": {"cell": {"a": 5.18, "c": 9.759}, "sites": [["Ca", "2b", 0, 0, 0], ["Rh", "2c", "1/3", "2/3", 0.25], ["Ru", "2d", "2/3", "1/3", 0.25], ["O", "12i", 0.0046, 0.3782, 0.6425]], "relaxed_in": "r²SCAN", "starting_structure": "a calculated one from the Alexandria database"}, "ground_state": {"method": "r²SCAN", "program": "dft", "energy_above_hull_meV_per_atom": 55, "magnetic_order": "antiferromagnetic", "kind_of_order_is_decided_in_this_method": false}, "notes_on_the_results": {"notes": ["In the calculated order, spins are opposed in all of the Rh–Ru pairs at 2.99 Å. The real crystal's pattern can be another.", "It isn't an altermagnet, since an inversion takes one spin's atoms to the other's, which makes the two spins' bands the same at every k-point. None of the orders that were searched is one.", "The remaining notes are on the crystal's structure and ground state.", "The magnetic order is undecided, since the lowest states are too close to rank with confidence.", "Without a U, the gap in r²SCAN of a compound with moments on an open d shell can be several times too narrow."]}}